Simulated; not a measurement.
{"formula": "Pu2I3F", "space_group": "C2/m", "property": "magnetic ground state among collinear orders", "method": {"name": "r²SCAN+rVV10", "program": "dft", "known_error": "On compounds of Ce, Yb and the actinides in our tests, it told rightly whether a magnet has a net moment or is an antiferromagnet in 29 of 41, and gave moments to 30 of 43 that have no magnetic order."}, "notes": ["The moments are spins alone, and a site's is that within a sphere whose radius is about 0.4 of its atom's shortest bond.", "A label such as Pu1 counts that element's sites, in the structure's order.", "The values with spin–orbit coupling rest on a further run, with no atom moved and the spins started along c. All the others leave it out. A small change in an actinide's spin doesn't show that the coupling matters little.", "A partly filled 5f shell has several states in r²SCAN, and a calculation can end in one that is up to 0.1 eV per atom above the lowest, with another gap and another ranking of the magnetic orders. In our tests, r²SCAN's volumes for metals with moments on plutonium ran from 6% too small to 10% too large.", "The moments on plutonium are the spins alone, without the orbital moment, which opposes the spin and is usually as large or larger. The real moments on plutonium, and their order, may be quite different, and in many such metals they vanish. With five 5f electrons plutonium's real moment is about 1 μB at most, and with six it is zero, so a larger spin here doesn't mean a larger real moment.", "r²SCAN puts the filled 5f levels of plutonium too high and the empty ones too low, so the real gap may be much wider than r²SCAN's, as it was by 1.5 to 2 eV in our tests of three dioxides."], "caution": "Some of these results are doubtful; see the notes after them.", "structure": {"cell": {"a": 19.188, "b": 4.214, "c": 13.024, "beta": 126.9}, "sites": [["Pu", "4i", 0.2021, 0, 0.3613], ["Pu", "4i", 0.3336, 0, 0.9355], ["I", "4i", 0.1384, 0, 0.8511], ["I", "4i", 0.145, 0, 0.5464], ["I", "4i", 0.4496, 0, 0.8208], ["F", "4i", 0.2004, 0, 0.1714]], "relaxed_in": "r²SCAN+rVV10", "starting_structure": "a calculated one from the Alexandria database"}, "values": {"magnetic_order": "ferromagnetic", "kind_of_order_is_decided_in_this_method": false, "net_moment_μB_per_formula_unit": 12.0, "magnetisation_T": 0.66, "site_moments_μB": {"Pu1": 4.91, "Pu2": 4.91, "I1": -0.04}, "with_spin_orbit": {"sizes_of_spin_moments_μB": {"Pu": 4.74}, "net_spin_moment_μB_per_formula_unit": 11.74}, "without_it_on_the_same_k_points": {"sizes_of_spin_moments_μB": {"Pu": 4.91}, "net_spin_moment_μB_per_formula_unit": 12.0}}, "ground_state": {"method": "r²SCAN+rVV10", "program": "dft", "energy_above_hull_meV_per_atom": 68}, "notes_on_the_results": {"notes": ["By their coarse meshes of k-points, the list's energies can be several meV off.", "The crystal's relaxation moved far from the starting structure.", "The crystal's strongest bonds, judged by their lengths, formed layers before its relaxation, and now form a three-dimensional network.", "The magnetic order is undecided, since the lowest states are too close to rank with confidence. One of them has opposed spins and no net moment, and the values are for another.", "This is the lowest state found from 30 collinear starts. The list's distances and energies, per Pu, are from rougher runs with fewer k-points, on the structure relaxed from parallel spins. With the two compared states relaxed and with the full k-points, the best other state lies 3.6 meV per Pu higher. The list leaves out further states, from +13.2 up."]}}